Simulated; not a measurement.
{"formula": "BaF3", "space_group": "P2_1/m", "property": "relaxed structure and formation energy", "method": {"name": "r²SCAN", "program": "dft", "known_error": "On oxides and halides in our tests, it missed measured formation enthalpies by 0.07 eV per atom and volumes by 1% on average. Its competing phases and elements may have used any of our builds. Put on one zero, their energies agreed within 0.13 meV per atom in nine of ten, but about one magnetic run in fifty ended in another state."}, "notes": ["The hull is built from a list of measured and predicted phases of these elements, in the same method. Most of those were relaxed by a learned potential and then loosely by DFT, which in a few left the potential's cell as it was.", "A label such as F1 counts that element's sites, in the structure's order.", "The formation energy is relative to bcc Ba and F₂ molecules.", "Where the moments lie on non-metals, the gap in r²SCAN can be far narrower than a hybrid functional's.", "r²SCAN can choose the wrong magnetic order, or give one to a crystal that really has none."], "caution": "Some of these results are doubtful; see the notes after them.", "values": {"formation_energy_eV_per_atom": -3.144, "energy_above_hull_meV_per_atom": 6, "cohesive_energy_eV_per_atom": 4.31, "band_gap_eV": 1.63, "gap_is_direct": false, "least_direct_gap_eV": 1.65, "density_g_per_cm3": 5.23, "volume_Å3_per_atom": 15.42, "magnetic_order": "ferromagnetic", "kind_of_order_is_decided_in_this_method": false, "net_moment_μB_per_formula_unit": 1.0, "dimensions_of_bonding": 3, "is_polar": false, "nearest_neighbours_Å": {"F–F": 1.99, "Ba–F": 2.6}, "neighbours": {"Ba": "14 F at 2.60 to 3.28 Å", "F1": "1 F at 1.99 Å and 6 Ba at 3.05 to 3.28 Å", "F2": "1 F at 1.99 Å and 4 Ba (2 at 2.76, 1 at 2.82 and 1 at 2.86 Å)", "F3": "4 Ba (1 at 2.60, 1 at 2.63 and 2 at 2.71 Å)"}, "lowest_mixture_of_other_formulas": [{"formula": "BaF2", "space_group": "Fm-3m", "share_of_atoms": 0.75, "formation_energy_eV_per_atom": -4.183, "structure_is_from": "the Materials Project"}, {"formula": "F2", "space_group": "C2/c", "share_of_atoms": 0.25, "formation_energy_eV_per_atom": -0.048, "structure_is_from": "the Materials Project"}], "energy_above_that_mixture_meV_per_atom": 6}, "structure": {"cell": {"a": 4.268, "b": 4.587, "c": 6.332, "beta": 95.57}, "sites": [["Ba", "2e", 0.2436, 0.25, 0.2671], ["F", "2e", 0.299, 0.25, 0.7881], ["F", "2e", 0.707, 0.25, 0.9693], ["F", "2e", 0.7734, 0.25, 0.5063]], "relaxed_in": "r²SCAN", "before_relaxation": {"source": "a guess, made by putting other elements into another crystal's structure, and relaxing or resizing it with learned potentials", "space_group": "P2_1/m", "cell": {"a": 4.229, "b": 4.63, "c": 6.683, "beta": 90.65}, "sites": [["Ba", "2e", 0.2452, 0.25, 0.2717], ["F", "2e", 0.0539, 0.25, 0.8784], ["F", "2e", 0.5501, 0.25, 0.893], ["F", "2e", 0.7547, 0.25, 0.4856]]}}, "notes_on_the_results": {"notes": ["DFT reaches this structure both by itself and after a learned potential has taken the relaxation's first steps. No distortion of lower symmetry was looked for, except any that an order of spins or orbitals brings, so the crystal may be unstable against one.", "The lowest orders that were compared lie within 1 meV per magnetic atom of each other, so in this method the crystal would order only below about 10 K, if at all, unless other pairs of spins couple more strongly.", "The crystal's relaxation moved far from the starting structure.", "Through its 14 F, Ba shares faces with 12 Ba, and corners with 6 Ba.", "Another structure of this formula, one built by analogy with a form of SrF₃, in space group Pmmn, lies 7 meV per atom above the crystal.", "The magnetic order is undecided, since the lowest states are too close to rank with confidence.", "The gap depends on the order: in r²SCAN and on the same k-points, another state, with opposed spins and no net moment, has a gap that is 0.11 eV wider.", "The band gap is indirect, from a point near k = (0.22, 0, 0.31) to the zone-boundary point k = (0.5, 0, −0.5). Both edges of the gap belong to the minority spin. The least direct gap within one spin lies at a point near k = (0.36, 0, 0). Here k is in the reciprocal axes of the conventional cell."]}, "run_times": {"relaxation_and_ground_state": ["The learned potential PET-MAD, first guess at the structure, which DFT may not use (8 atoms): 14 s on 4 vCPUs (AMD EPYC).", "r²SCAN single point, 24 runs: from 6 s (8 atoms, 60 k-points, light settings) to 31 s (8 atoms, 288 k-points, spin-polarised) on 4 vCPUs (AMD EPYC), summing to 5.0 min.", "r²SCAN single point, 2 runs (16 atoms, spin-polarised): 6 s (80 k-points, light settings) and 17 s (144 k-points) on 16 vCPUs (AMD EPYC).", "r²SCAN relaxation, 3 runs (8 atoms, spin-polarised): from 7 s (80 k-points, 2 steps) to 25 s (280 k-points, 12 steps) on 16 vCPUs, summing to 40 s.", "r²SCAN relaxation, 2 runs (8 atoms, spin-polarised): 9 s (60 k-points, 2 steps) and 20 s (48 k-points, 8 steps) on 4 vCPUs (AMD EPYC).", "r²SCAN single point, 14 runs (spin-polarised, light settings): from 10 s to 24 s (both of those: 16 atoms, 32 k-points) on 4 vCPUs (AMD EPYC), summing to 3.2 min.", "r²SCAN single point with band energies, 2 runs (8 atoms, 288 k-points, spin-polarised): 11 s (bands at 164 k-points) and 15 s (bands at 65 k-points) on 16 vCPUs (AMD EPYC).", "Together these used 60 vCPU-minutes."]}}